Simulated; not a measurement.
{"formula": "MgHf2In", "space_group": "P4/mmm", "property": "plasma frequency and Fermi velocity", "method": {"name": "r²SCAN", "program": "The DFT code and BoltzTraP2 26.3.1", "known_error": "In our tests on 28 metals, its plasma frequencies missed the measured ones by 13% in the median and were mostly too high, most of all in the magnets Fe and FeSn, at 1.7 and 2.6 times the measured."}, "notes": ["BoltzTraP2 interpolated the bands from 540 irreducible k-points. The sums over the Fermi surface are at 300 K, without spin–orbit coupling. The plasma frequency is Drude's, unscreened. All electrons are taken to have one mean free path λ, which isn't calculated. Correlations that make electrons heavier are left out."], "structure": {"cell": {"a": 4.355, "c": 4.477}, "sites": [["Mg", "1a", 0, 0, 0], ["Hf", "2e", 0, 0.5, 0.5], ["In", "1c", 0.5, 0.5, 0]], "relaxed_in": "r²SCAN", "starting_structure": "a calculated one from the Alexandria database"}, "values": {"plasma_frequency_eV": 4.53, "rms_fermi_velocity_1e5_m_per_s": 4.41, "resistivity_times_mean_free_path_1e-16_ohm_m2": 11.4, "lowest_plasma_frequency_eV": 3.6, "highest_plasma_frequency_eV": 4.93, "resistivity_times_mean_free_path_along_best_axis_1e-16_ohm_m2": 9.9, "resistivity_times_mean_free_path_along_worst_axis_1e-16_ohm_m2": 16.2}, "ground_state": {"method": "r²SCAN", "program": "dft", "energy_above_hull_meV_per_atom": 64, "magnetic_order": "none"}, "notes_on_the_results": {"notes": ["The plasma frequency is 4.93 eV in the ab plane and 3.60 along c, with a root mean square of 4.53. On their own k-mesh, these sums have 0.86 states per eV and atom at the Fermi level.", "The resistivity times λ is 9.90 × 10⁻¹⁶ Ω m² in the ab plane and 16.2 along c, with a harmonic mean of 11.4."]}, "run_times": {"this_property": ["r²SCAN single point with band energies, 5 runs (4 atoms, 500 k-points): from 9 s (bands at 100 k-points) to 15 s (bands at 320 k-points) on 4 vCPUs (AMD EPYC), summing to 60 s.", "BoltzTraP2, band interpolation and Boltzmann transport, 3 runs (4 atoms, 6 bands): from 6 s (100 irreducible k-points) to 7 s (540 irreducible k-points) on 4 vCPUs (Intel Xeon), summing to 20 s.", "Together these used 5.3 vCPU-minutes."]}}